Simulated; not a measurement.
{"material": "amorphous Si₆₁Al₂₇B₁₂ oxynitride with 14% N", "family": "silicate glasses and oxynitrides", "design": {"base": "Si", "second": "B", "second_percent": 12, "third": "Al", "third_percent": 27, "fourth": null, "fourth_percent": 0, "nitrogen": 14}, "nominal_atomic_percent": {"Al": 10.05, "B": 4.47, "N": 8.79, "O": 53.99, "Si": 22.7}, "method": "One cell of this glass, which learned potentials quenched from the melt and DFT then relaxed. One cell's values scatter about the glass's. Springs kept the hot anions from pairing. So fast a quench leaves more disorder than a real glass has, and the composition may really crystallise or unmix. VASP then calculated the cells in r²SCAN+rVV10 at one k-point, without spin. A cell counts as relaxed if no force is over 0.15 eV/Å. A learned potential proposes how the ions follow a strain or a field, and directions in which it slides are pinned. That can leave one cell's modulus a fifth too high. The moduli are Voigt's averages, an upper bound. Neighbours are counted within 1.32 times the cation's usual distance to its three nearest anions, and their means are over the cations. The mean bond length averages each kind of bond's median. The formation energy is from the elements' crystals and molecules, whose runs had their own cutoff and k-meshes, with no correction. The electrons' responses are plain r²SCAN's. The spectrum is of independent electrons on a finer mesh, with the empty bands raised by HSE06's shift. Tauc's line is fitted where α is 30,000 to 200,000 per cm, and no gap is given where it ends well below the cells' lowest transitions. The index is at 633 nm, from ε∞ in a finite field, with that spectrum's dispersion.", "check_against_measurements": {"summary": "Against measurements on dense films and bulk glasses of oxides and oxynitrides, this method's mean error, and its root-mean-square error in a change, were: density 1% low and 5% (45 cases); Young's modulus 18% low and 21% (29 cases); index 1% high and 3% (34 cases); dielectric constant κ 3% low and 37% (76 cases); Tauc gap 13% low and 23% (31 cases, and 1 with no value). Over amorphous materials of all sorts, they were 1% high and 2% for 50 bond lengths, and 1% high and 13% for 53 coordination numbers. No formation energy or thermal conductivity was compared.", "properties": {"density": {"bar": "met", "least_change_taken_as_resolved": "12%"}, "Young's modulus": {"bar": "missed, with an error in a change of 21% (23% among films), against a bar of 11% and 64% for predicting no change", "least_change_taken_as_resolved": "26%"}, "refractive index": {"bar": "missed, with an error in a change of 4.1% among films, against a bar of 3.5% and 19% for predicting no change", "least_change_taken_as_resolved": "7%"}, "dielectric constant κ": {"bar": "missed, with an error in a change of 37% (45% among films), against a bar of 15% and 90% for predicting no change", "least_change_taken_as_resolved": "57%"}, "Tauc gap": {"bar": "missed, with an error in a change of 23%, against a bar of 9% and 39% for predicting no change", "least_change_taken_as_resolved": "26%"}, "mean bond length": {"bar": "missed, with an error in a change of 2.7% among films, against a bar of 2% and 22% for predicting no change", "least_change_taken_as_resolved": "4%"}, "mean coordination number": {"bar": "missed, with an error in a change of 13% (15% among films), against a bar of 10% and 69% for predicting no change", "least_change_taken_as_resolved": "17%"}}}, "caution": "Some of these results are doubtful; see the notes after them.", "atoms_in_the_cell": {"Al": 9, "B": 4, "N": 9, "O": 52, "Si": 23}, "density_g_per_cm3": 2.359, "youngs_modulus_gpa": 84.938, "mean_coordination": 3.889, "mean_bond_length_angstrom": 1.654, "formation_energy_ev_per_atom": -2.6, "bulk_modulus_gpa": 53.716, "shear_modulus_gpa": 34.347, "failures": [], "structure_from_the_learned_potential": {"cubic_cell_side_angstrom": 11.019, "positions_angstrom": {"Al": [[4.651, 1.621, 5.614], [9.278, 4.892, 5.482], [9.271, 5.861, 0.874], [5.29, 7.65, 2.042], [6.981, 7.669, 5.104], [0.463, 2.551, 9.56], [3.067, 7.24, 3.793], [4.856, 4.429, 0.622], [6.213, 3.544, 4.573]], "B": [[2.538, 4.676, 10.054], [7.452, 3.893, 9.998], [5.419, 10.409, 0.868], [6.734, 5.941, 0.225]], "N": [[6.33, 7.174, 3.498], [7.893, 6.627, 10.823], [10.566, 9.88, 4.949], [7.758, 2.498, 10.387], [8.599, 3.377, 6.434], [10.45, 4.589, 4.258], [2.004, 9.642, 6.426], [7.9, 4.704, 8.917], [10.993, 0.876, 2.795]], "O": [[8.703, 6.254, 2.425], [4.161, 0.02, 0.899], [7.886, 9.053, 5.512], [10.538, 9.863, 10.382], [2.332, 2.026, 1.245], [9.227, 4.129, 0.733], [3.698, 8.517, 4.768], [1.354, 10.864, 0.742], [3.272, 1.497, 9.823], [4.139, 2.144, 7.183], [6.549, 4.542, 10.882], [6.985, 4.404, 3.329], [0.161, 6.979, 9.066], [2.264, 6.012, 10.255], [10.794, 2.087, 0.287], [5.612, 6.235, 0.9], [1.356, 8.217, 0.195], [8.612, 10.764, 3.537], [4.064, 5.82, 7.367], [0.62, 0.951, 8.996], [3.62, 7.315, 2.231], [10.931, 9.292, 2.159], [1.911, 10.165, 3.743], [5.097, 2.372, 0.487], [6.516, 1.947, 5.321], [10.052, 3.144, 8.833], [3.972, 0.149, 5.079], [9.94, 5.346, 7.214], [8.594, 0.471, 6.106], [8.69, 7.294, 8.197], [10.9, 6.175, 0.522], [5.745, 1.405, 9.109], [6.48, 0.134, 0.318], [5.624, 9.192, 1.318], [4.197, 4.319, 2.201], [6.134, 6.927, 8.841], [2.023, 4.063, 3.706], [5.946, 4.563, 5.935], [4.446, 3.006, 4.397], [1.776, 9.642, 9.051], [3.869, 8.297, 8.162], [3.98, 10.764, 8.025], [3.911, 5.609, 4.604], [10.881, 7.7, 6.556], [5.643, 7.19, 6.282], [1.579, 3.813, 9.655], [8.845, 2.202, 4.159], [10.59, 9.946, 7.692], [3.807, 4.298, 10.313], [8.634, 1.6, 1.644], [8.091, 6.168, 5.031], [1.456, 6.641, 4.045]], "Si": [[0.304, 9.293, 6.385], [7.688, 6.45, 9.157], [4.867, 5.687, 5.958], [0.857, 1.257, 1.35], [8.862, 10.224, 5.072], [4.235, 1.262, 8.519], [9.106, 3.99, 7.914], [9.101, 2.599, 0.478], [0.91, 6.816, 10.531], [7.509, 5.959, 3.405], [0.496, 9.479, 0.64], [8.198, 1.961, 5.638], [2.894, 9.586, 7.911], [6.343, 1.558, 10.606], [9.289, 1.142, 3.031], [3.609, 4.201, 3.633], [4.9, 7.15, 7.852], [3.638, 1.466, 0.391], [10.229, 6.907, 7.797], [2.957, 9.924, 4.983], [0.858, 5.175, 4.006], [0.326, 10.419, 9.054], [0.325, 10.254, 3.437]]}}, "structure_relaxed_by_dft": {"cubic_cell_side_angstrom": 10.999, "positions_angstrom": {"Al": [[4.644, 1.619, 5.606], [9.268, 4.883, 5.462], [9.276, 5.859, 0.883], [5.269, 7.627, 2.056], [6.969, 7.648, 5.115], [0.471, 2.554, 9.548], [3.053, 7.215, 3.789], [4.871, 4.411, 0.619], [6.198, 3.535, 4.553]], "B": [[2.556, 4.678, 10.021], [7.436, 3.883, 9.963], [5.418, 10.381, 0.882], [6.743, 5.941, 0.234]], "N": [[6.303, 7.155, 3.517], [7.898, 6.614, 10.796], [10.545, 9.866, 4.941], [7.753, 2.494, 10.354], [8.597, 3.37, 6.415], [10.402, 4.554, 4.204], [2.002, 9.641, 6.415], [7.887, 4.699, 8.883], [10.97, 0.879, 2.801]], "O": [[8.677, 6.273, 2.417], [4.162, 0.025, 0.934], [7.873, 9.032, 5.514], [10.497, 9.853, 10.368], [2.336, 2.032, 1.26], [9.191, 4.133, 0.742], [3.691, 8.487, 4.762], [1.343, 10.855, 0.74], [3.262, 1.486, 9.818], [4.107, 2.15, 7.164], [6.534, 4.536, 10.84], [6.986, 4.393, 3.317], [0.143, 6.968, 9.059], [2.282, 6.023, 10.198], [10.786, 2.106, 0.293], [5.631, 6.219, 0.931], [1.348, 8.211, 0.193], [8.59, 10.738, 3.526], [4.047, 5.798, 7.355], [0.602, 0.958, 8.972], [3.598, 7.274, 2.221], [10.896, 9.275, 2.16], [1.91, 10.137, 3.73], [5.097, 2.372, 0.483], [6.489, 1.943, 5.327], [10.042, 3.158, 8.832], [3.978, 0.145, 5.066], [9.94, 5.331, 7.185], [8.578, 0.47, 6.098], [8.67, 7.276, 8.159], [10.914, 6.132, 0.53], [5.735, 1.422, 9.079], [6.469, 0.122, 0.3], [5.623, 9.163, 1.339], [4.209, 4.286, 2.192], [6.115, 6.91, 8.836], [2.008, 4.062, 3.683], [5.937, 4.556, 5.915], [4.429, 2.994, 4.393], [1.756, 9.628, 9.041], [3.843, 8.275, 8.156], [3.98, 10.743, 8.018], [3.892, 5.589, 4.594], [10.882, 7.68, 6.537], [5.626, 7.18, 6.286], [1.59, 3.812, 9.639], [8.783, 2.198, 4.134], [10.557, 9.918, 7.674], [3.828, 4.306, 10.279], [8.625, 1.59, 1.622], [8.08, 6.156, 5.03], [1.444, 6.622, 4.062]], "Si": [[0.309, 9.276, 6.369], [7.676, 6.442, 9.134], [4.853, 5.677, 5.943], [0.858, 1.27, 1.36], [8.844, 10.203, 5.063], [4.219, 1.269, 8.504], [9.095, 3.984, 7.894], [9.089, 2.603, 0.466], [0.921, 6.806, 10.509], [7.489, 5.958, 3.4], [0.482, 9.469, 0.642], [8.178, 1.956, 5.629], [2.881, 9.575, 7.906], [6.342, 1.554, 10.577], [9.263, 1.141, 3.018], [3.596, 4.185, 3.615], [4.877, 7.132, 7.852], [3.638, 1.464, 0.405], [10.215, 6.89, 7.772], [2.956, 9.902, 4.97], [0.831, 5.161, 3.995], [0.306, 10.404, 9.037], [0.323, 10.239, 3.432]]}}, "notes_on_the_results": {"known_limit": "Over the 6 cells of amorphous Si₆₁Al₂₇B₁₂ oxynitride with 14% N, 2 of the 27 B atoms have only two neighbours. The learned potential's fast quench often leaves such atoms, so boron's coordination here, and the properties that depend on it, needn't be a real glass's."}, "run_times": ["melt and quench on the learned potential PET-MAD-S 1.6 (with VASP's single points, to correct its pressure), 6 runs (97 to 102 atoms): 3,360 to 5,995 s each on 4 vCPUs (AMD EPYC, Intel Xeon).", "r²SCAN+rVV10 relaxation in VASP, 6 runs (97 to 102 atoms): 302 to 602 s each on 16 vCPUs (AMD EPYC, Intel Xeon).", "r²SCAN response to a field in VASP, 4 runs (102 atoms): 932 to 1,718 s each on 16 vCPUs (AMD EPYC, Intel Xeon).", "r²SCAN+rVV10 force constants in VASP, 4 runs (102 atoms): 428 to 702 s each on 16 vCPUs (AMD EPYC).", "r²SCAN+rVV10 elastic constants in VASP, 6 runs (97 to 102 atoms): 608 to 1,019 s each on 16 vCPUs (AMD EPYC, Intel Xeon).", "HSE06 levels in VASP, 4 runs (102 atoms): 93 to 170 s each on 16 vCPUs (AMD EPYC, Intel Xeon).", "r²SCAN optical spectrum in VASP, 4 runs (102 atoms): 369 to 599 s each on 16 vCPUs (AMD EPYC).", "r²SCAN response to a field in VASP (again, by damped steps, as the Born charges had missed their sum rule) (102 atoms): 1,376 s on 16 vCPUs (AMD EPYC)."]}